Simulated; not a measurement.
{"formula": "Ac3Mg2TaO9", "space_group": "P-3m1", "property": "orbital make-up of the electronic states", "method": {"name": "r²SCAN, with Löwdin's projections of the states", "program": "our DFT code", "known_error": "In our tests on 61 crystals, our DFT code and VASP agreed within 0.05 eV on a centre and 1 point on a share nine times in ten, but another choice of orbitals often changes a share by 10 to 60% of itself, and typically moves a centre by 0.1 eV, or by 0.3 for an early metal's d and 0.7 for a metal's p."}, "notes": ["Our DFT code projects the states on free atoms' orbitals, made orthogonal by Löwdin's method, and our own script averages over energy, so counts and shares are approximate.", "A shell's centre is the mean energy of the middle 80% of its filled states, over all its element's atoms, and its marks are the means around their 10% and 90% points. Its count includes its share of the bonds, so a formally empty shell has one too.", "What a shell has below the lowest energy that is counted, as in the 2s bands of N, O and F, is left out, so its count can be short.", "Energies are from the valence-band top, and states are counted down to −12 eV. A shell may have gaps between its marks, so its centre is a mean and needn't be a level. Weight in a distant band can pull a mark far out, and the centre too.", "The shares of the highest filled and the lowest empty state are means over any states that are degenerate with them. Those within 0.3 eV can differ, since a flatter band nearby can outweigh that state.", "The rest of the states lies in shells that aren't named, such as most elements' outer s, or in no orbital, as between the atoms. Most metals' empty p shells aren't projected on, so their neighbours' counts and shares take in part of that weight.", "The d shell of Ac is wide enough to take in part of the neighbours' states, so its weight in the filled states can be too high.", "The f shell of Ac is empty in the free atom, so its count is mixed in from other states, and its weight in the filled states depends much on the projection.", "r²SCAN puts the empty f levels of Ac too low, so their share of the lowest empty states can be too high.", "These states are calculated without spin–orbit coupling, which would split Ta 5d.", "The remaining notes are on the crystal's structure and ground state.", "In a wide-gap oxide of Ti, V, Nb, Ta, Mo or W, the gap in r²SCAN is typically 0 to 15% below the measured edge of absorption, by our tests.", "With spin–orbit coupling a gap in r²SCAN is usually too narrow, so it needn't be nearer the real one than the gap without."], "values": {"filled_shells": {"Ac 6d": {"electrons_per_atom": 1.1, "centre_eV": -2.65, "lower_mark_eV": -4.4, "upper_mark_eV": -1.2}, "Ac 5f": {"electrons_per_atom": 0.4, "centre_eV": -2.2, "lower_mark_eV": -4.4, "upper_mark_eV": -0.7}, "Ta 5d": {"electrons_per_atom": 2.3, "centre_eV": -4.2, "lower_mark_eV": -4.9, "upper_mark_eV": -3.0}, "O 2p": {"electrons_per_atom": 5.0, "centre_eV": -2.18, "lower_mark_eV": -4.4, "upper_mark_eV": -0.7}}, "shares_within_0.3_eV_of_the_valence_band_top_percent": {"O 2p": 94, "Ac 5f": 2, "Ac 6d": 2, "the rest": 2}, "shares_within_0.3_eV_of_the_conduction_band_bottom_percent": {"Ta 5d": 50, "Ac 6d": 27, "O 2p": 13, "Ac 5f": 5, "the rest": 5}, "shares_of_the_highest_filled_state_percent": {"O 2p": 95, "Ac 5f": 2, "Ac 6d": 1, "the rest": 2}, "shares_of_the_lowest_empty_state_percent": {"Ac 6d": 75, "Ta 5d": 11, "O 2p": 4, "Ac 5f": 3, "the rest": 6}}, "structure": {"cell": {"a": 5.684, "c": 7.001}, "sites": [["Mg", "2d", "1/3", "2/3", 0.1691], ["Ac", "1a", 0, 0, 0], ["Ac", "2d", "1/3", "2/3", 0.7083], ["Ta", "1b", 0, 0, 0.5], ["O", "3e", 0.5, 0, 0], ["O", "6i", 0.1621, 0.8379, 0.3344]], "relaxed_in": "r²SCAN", "starting_structure": "a calculated one from the Alexandria database"}, "ground_state": {"method": "r²SCAN", "program": "our DFT code", "energy_above_hull_meV_per_atom": 0, "magnetic_order": "none"}, "run_times": {"this_property": ["Our DFT code, r²SCAN single point with density of states (15 atoms, 100 k-points, 968-point k-mesh for the density of states): 11 s on 16 vCPUs (AMD EPYC)."]}}